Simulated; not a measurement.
{"material": "amorphous Y₀.₆Hf₀.₄O₁.₄₆N₀.₁₆ on monolayer WS₂", "family": "amorphous insulators on monolayer channels", "design": {"channel": "WS2", "host": "Y", "guest": "Hf", "share": 0.4, "nitrogen": 0.1}, "what": "one cell of amorphous Y₀.₆Hf₀.₄O₁.₄₆N₀.₁₆", "formula": "Hf15Y22N6O54", "method": "Quenched from the melt with the learned potential PET-MAD, which also gave the vibrations, and relaxed with its cell in r²SCAN (our DFT code). The gap with vibrations is from one snapshot, so its difference from the gap at rest is noisy. A gap is at Γ. It passes over one filled level for every 20 anions, and up to as many empty ones that are spread over fewer than ten atoms. The optical permittivity is from r²SCAN in VASP.", "check_against_measurements": {"summary": "This method failed its check, against 20 barriers for holes by photoemission on MoS₂ and WS₂ of one or more layers. A change of insulator was 1.31 eV off (root mean square), where 0.5 was allowed and predicting no change gives 1.28. The values were 1.0 eV off, and the worst, one each of TiO₂ and ZnO, 2.5 eV. Three changes of channel on silica were 0.95 eV off, against 0.57. Six conduction edges by internal photoemission were from 0.4 eV too low to 1.4 eV too high. These figures are from before hydrogen was tethered to the anions in the melt. The channel's gap, which the barrier for electrons subtracts, is unchecked, as are the density, the permittivity and the bonds.", "properties": {}}, "caveats": ["By our own rule, a cell is partly crystallised if its cations' strongest Bragg peak is over half a perfect crystal's. Glassy ones have 0.15 to 0.4 of it, and some lie between.", "The hybrid's gaps of these glasses can miss those of real films by about 2 eV either way. Silica's is 9.9 eV against a measured 8.9 (Afanas'ev and Stesmans, 2000)."], "quench_ps": 14.1, "partly_crystallised": false, "density_g_cm3": 6.945, "optical_permittivity_zz": 4.374, "gap_ev": {"r2scan": 3.76, "hse06": 4.612, "dielectric_dependent_pbe0": 5.172, "dielectric_dependent_pbe0_with_vibrations": 5.035}, "cations": {"Hf": {"anions_around": 6.067, "median_bond_angstrom": 2.094}, "Y": {"anions_around": 6.636, "median_bond_angstrom": 2.326}}, "largest_force_left_ev_angstrom": 0.049, "structure_from_learned_potential": {"lattice_angstrom": [[11.011, 0.0, 0.0], [0.0, 11.011, 0.0], [0.0, 0.0, 11.011]], "sites_fractional": [["O", 0.9462, 0.4317, 0.1937], ["Hf", 0.8463, 0.9653, 0.0317], ["Hf", 0.9778, 0.507, 0.8492], ["Hf", 0.3898, 0.9661, 0.724], ["O", 0.202, 0.8653, 0.038], ["O", 0.247, 0.872, 0.8019], ["O", 0.6306, 0.5796, 0.0099], ["Hf", 0.8535, 0.3221, 0.3684], ["O", 0.6473, 0.2398, 0.8479], ["Y", 0.6677, 0.7607, 0.8781], ["O", 0.1862, 0.4338, 0.3506], ["Y", 0.634, 0.1793, 0.5382], ["Hf", 0.6204, 0.4338, 0.8715], ["O", 0.7257, 0.9775, 0.8839], ["O", 0.9385, 0.4641, 0.4499], ["O", 0.7476, 0.8135, 0.6917], ["O", 0.2837, 0.1075, 0.3428], ["Y", 0.8735, 0.049, 0.3394], ["O", 0.0145, 0.104, 0.7621], ["O", 0.3339, 0.8771, 0.2939], ["O", 0.5061, 0.4078, 0.7143], ["Hf", 0.8694, 0.9445, 0.7311], ["O", 0.1678, 0.1274, 0.0736], ["Y", 0.0376, 0.7316, 0.0528], ["O", 0.719, 0.1758, 0.3603], ["Y", 0.3653, 0.2634, 0.6924], ["Y", 0.6405, 0.8282, 0.5084], ["N", 0.8306, 0.8536, 0.4122], ["O", 0.7593, 0.7979, 0.0566], ["Y", 0.4706, 0.5931, 0.6565], ["O", 0.2038, 0.277, 0.5466], ["O", 0.1587, 0.6436, 0.2075], ["O", 0.4536, 0.8505, 0.586], ["N", 0.539, 0.1257, 0.0667], ["Y", 0.3587, 0.2293, 0.037], ["Y", 0.7987, 0.5364, 0.6112], ["O", 0.9114, 0.2057, 0.2249], ["O", 0.4754, 0.8429, 0.0738], ["N", 0.998, 0.5744, 0.6832], ["Y", 0.5308, 0.9789, 0.2161], ["O", 0.2282, 0.8419, 0.5139], ["O", 0.7403, 0.9919, 0.19], ["O", 0.8916, 0.6005, 0.9776], ["Hf", 0.7874, 0.5214, 0.1159], ["Hf", 0.5666, 0.0845, 0.8865], ["Y", 0.8502, 0.229, 0.8143], ["Y", 0.5256, 0.674, 0.1588], ["O", 0.3798, 0.3186, 0.2248], ["O", 0.963, 0.8935, 0.9042], ["Hf", 0.7765, 0.7897, 0.2462], ["O", 0.9754, 0.9127, 0.1603], ["O", 0.4421, 0.3966, 0.9463], ["O", 0.8727, 0.1449, 0.0005], ["O", 0.2097, 0.3893, 0.0331], ["O", 0.5208, 0.0967, 0.6894], ["Y", 0.29, 0.4913, 0.1823], ["Y", 0.1457, 0.0222, 0.8946], ["Y", 0.2738, 0.6931, 0.3937], ["N", 0.0131, 0.8832, 0.6368], ["O", 0.2873, 0.594, 0.5689], ["O", 0.3567, 0.6274, 0.0458], ["O", 0.9456, 0.2005, 0.4698], ["O", 0.4968, 0.8757, 0.8468], ["Hf", 0.0277, 0.5592, 0.3101], ["Y", 0.0279, 0.279, 0.0776], ["Y", 0.0847, 0.1052, 0.5712], ["Y", 0.7151, 0.2188, 0.1341], ["O", 0.0044, 0.3343, 0.8905], ["O", 0.8058, 0.4245, 0.7738], ["O", 0.6392, 0.5959, 0.772], ["O", 0.36, 0.6548, 0.8136], ["N", 0.0784, 0.664, 0.451], ["O", 0.7129, 0.3869, 0.2476], ["O", 0.7881, 0.0894, 0.653], ["O", 0.2899, 0.0658, 0.5999], ["O", 0.13, 0.6126, 0.9071], ["Y", 0.1707, 0.9799, 0.2116], ["Hf", 0.355, 0.9669, 0.4543], ["Hf", 0.0098, 0.8322, 0.4661], ["Y", 0.1555, 0.7277, 0.684], ["O", 0.5313, 0.0165, 0.4263], ["O", 0.6001, 0.8109, 0.2992], ["O", 0.6206, 0.6207, 0.5153], ["O", 0.7215, 0.3734, 0.5046], ["N", 0.3527, 0.1093, 0.8597], ["O", 0.4283, 0.5763, 0.3051], ["Hf", 0.2893, 0.4999, 0.8979], ["Hf", 0.3495, 0.7898, 0.9525], ["O", 0.4586, 0.3027, 0.4814], ["Hf", 0.3066, 0.2805, 0.3871], ["O", 0.0655, 0.9896, 0.3879], ["Y", 0.1268, 0.465, 0.5649], ["Y", 0.5869, 0.4682, 0.3813], ["O", 0.6957, 0.6137, 0.2498], ["O", 0.7489, 0.3754, 0.0104], ["O", 0.2379, 0.4133, 0.7514], ["O", 0.9153, 0.6673, 0.2112]]}, "structure_after_r2scan": {"lattice_angstrom": [[10.776, 0.042, -0.059], [0.042, 11.05, 0.243], [-0.059, 0.243, 11.213]], "sites_fractional": [["O", 0.947, 0.4283, 0.1961], ["Hf", 0.8389, 0.967, 0.0324], ["Hf", 0.9673, 0.5106, 0.8448], ["Hf", 0.4007, 0.9633, 0.7217], ["O", 0.1979, 0.8686, 0.035], ["O", 0.2492, 0.8808, 0.8039], ["O", 0.6274, 0.579, 0.0162], ["Hf", 0.8555, 0.3192, 0.3619], ["O", 0.6447, 0.2419, 0.8571], ["Y", 0.6835, 0.7558, 0.8793], ["O", 0.1892, 0.4334, 0.3485], ["Y", 0.6364, 0.1754, 0.5348], ["Hf", 0.6204, 0.4354, 0.8742], ["O", 0.7251, 0.9851, 0.8836], ["O", 0.9402, 0.4588, 0.4455], ["O", 0.746, 0.8229, 0.6928], ["O", 0.2823, 0.107, 0.3457], ["Y", 0.8746, 0.0463, 0.3379], ["O", 0.0165, 0.105, 0.7636], ["O", 0.3299, 0.8761, 0.2992], ["O", 0.5075, 0.4135, 0.7171], ["Hf", 0.8723, 0.9477, 0.7346], ["O", 0.1693, 0.1291, 0.0749], ["Y", 0.0349, 0.7333, 0.0437], ["O", 0.7174, 0.1733, 0.3582], ["Y", 0.3691, 0.2686, 0.693], ["Y", 0.6448, 0.8265, 0.5067], ["N", 0.8346, 0.8482, 0.4121], ["O", 0.7407, 0.8029, 0.0655], ["Y", 0.4737, 0.6019, 0.6586], ["O", 0.2059, 0.2768, 0.5503], ["O", 0.1613, 0.643, 0.2023], ["O", 0.4554, 0.8437, 0.596], ["N", 0.5364, 0.1259, 0.07], ["Y", 0.3562, 0.2334, 0.0419], ["Y", 0.8023, 0.5253, 0.5982], ["O", 0.9104, 0.2039, 0.2217], ["O", 0.4591, 0.8526, 0.0831], ["N", 0.997, 0.5742, 0.6788], ["Y", 0.5282, 0.9787, 0.2209], ["O", 0.2277, 0.8303, 0.5167], ["O", 0.7408, 0.9953, 0.1908], ["O", 0.877, 0.6116, 0.9636], ["Hf", 0.7851, 0.5238, 0.1155], ["Hf", 0.5588, 0.0879, 0.8944], ["Y", 0.8493, 0.228, 0.8159], ["Y", 0.5295, 0.6822, 0.1573], ["O", 0.3816, 0.318, 0.228], ["O", 0.9539, 0.8885, 0.9084], ["Hf", 0.7831, 0.7872, 0.2481], ["O", 0.9704, 0.904, 0.1611], ["O", 0.4432, 0.4001, 0.9487], ["O", 0.8765, 0.1436, 0.0017], ["O", 0.2079, 0.3935, 0.0343], ["O", 0.5232, 0.0999, 0.692], ["Y", 0.2935, 0.4926, 0.1788], ["Y", 0.1536, 0.031, 0.897], ["Y", 0.2759, 0.6895, 0.3912], ["N", 0.0167, 0.8865, 0.6404], ["O", 0.2922, 0.5887, 0.5658], ["O", 0.3603, 0.6283, 0.039], ["O", 0.9497, 0.1942, 0.46], ["O", 0.5006, 0.8722, 0.8555], ["Hf", 0.0304, 0.557, 0.304], ["Y", 0.0244, 0.2811, 0.0753], ["Y", 0.0838, 0.102, 0.5748], ["Y", 0.7127, 0.22, 0.1346], ["O", 0.0039, 0.3384, 0.8887], ["O", 0.8018, 0.4239, 0.7689], ["O", 0.6359, 0.6002, 0.7807], ["O", 0.3484, 0.6596, 0.8067], ["N", 0.077, 0.6608, 0.439], ["O", 0.7067, 0.386, 0.2427], ["O", 0.7934, 0.0972, 0.6535], ["O", 0.2896, 0.0558, 0.598], ["O", 0.1229, 0.6143, 0.902], ["Y", 0.1671, 0.9747, 0.2091], ["Hf", 0.3491, 0.9618, 0.4559], ["Hf", 0.0156, 0.8278, 0.4747], ["Y", 0.1658, 0.7265, 0.6948], ["O", 0.5315, 0.0058, 0.4317], ["O", 0.6036, 0.8094, 0.3004], ["O", 0.6242, 0.6179, 0.5161], ["O", 0.7237, 0.3666, 0.498], ["N", 0.3549, 0.1149, 0.8618], ["O", 0.4295, 0.5789, 0.2992], ["Hf", 0.287, 0.5017, 0.8955], ["Hf", 0.3485, 0.7937, 0.9535], ["O", 0.4597, 0.3014, 0.4824], ["Hf", 0.3052, 0.2784, 0.3886], ["O", 0.0688, 0.9824, 0.3872], ["Y", 0.1288, 0.4674, 0.564], ["Y", 0.5857, 0.4678, 0.3796], ["O", 0.6992, 0.6111, 0.2541], ["O", 0.7587, 0.3782, 0.01], ["O", 0.2389, 0.4152, 0.7542], ["O", 0.9139, 0.6609, 0.1959]]}, "run_times": ["r²SCAN and HSE06 on the channel in our DFT code, 2 runs (3 to 12 atoms): 22 to 28 s each on 16 vCPUs (AMD EPYC, Intel Xeon).", "melt, quench and vibrations of the glass with PET-MAD, 6 runs (97 atoms): 1,439 to 2,413 s each on 4 vCPUs (AMD EPYC).", "r²SCAN relaxation of the glass in our DFT code, 6 runs (97 atoms): 101 to 722 s each on 16 vCPUs (AMD EPYC, Intel Xeon).", "levels of the glass in our DFT code, once with HSE06 and twice with dielectric-dependent PBE0, 6 runs (97 atoms): 387 to 1,169 s each on 16 vCPUs (AMD EPYC, Intel Xeon).", "melt and quench of the film with PET-MAD, 16 runs (122 atoms): 1,320 to 3,031 s each on 4 vCPUs (AMD EPYC).", "relaxation of the sheet on the film with PET-MAD and D3, 16 runs (158 atoms): 363 to 605 s each on 4 vCPUs (AMD EPYC).", "r²SCAN+rVV10 relaxation of the stack in our DFT code, 15 runs (158 atoms): 81 to 156 s each on 16 vCPUs (AMD EPYC, Intel Xeon).", "r²SCAN+rVV10 relaxation of the stack in our DFT code, with no result as it stopped with an error, 2 runs: 309 to 461 s each on 16 vCPUs (AMD EPYC)."]}